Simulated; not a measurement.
{"formula": "Na2CeO3", "space_group": "C2/m", "property": "relaxed structure and formation energy", "method": {"name": "r²SCAN", "program": "dft", "known_error": "On oxides and halides in our tests, it missed measured formation enthalpies by 0.07 eV per atom and volumes by 1% on average. Its competing phases and elements may have used any of our builds. Put on one zero, their energies agreed within 0.13 meV per atom in nine of ten, but about one magnetic run in fifty ended in another state."}, "notes": ["A learned potential took the relaxation's first steps, and DFT finished it. No distortion of lower symmetry was looked for, except any that an order of spins or orbitals brings, so the crystal may be unstable against one.", "The hull is built from a list of measured and predicted phases of these elements, in the same method. Most of those were relaxed by a learned potential and then loosely by DFT, which in a few left the potential's cell as it was.", "A label such as Na1 counts that element's sites, in the structure's order.", "The formation energy is relative to bcc Na, fcc Ce and O₂ molecules.", "The gap in r²SCAN is typically 20 to 30% too narrow, by our tests."], "structure": {"cell": {"a": 6.02, "b": 10.38, "c": 5.835, "beta": 110.5}, "sites": [["Na", "2a", 0, 0, 0], ["Na", "2d", 0, 0.5, 0.5], ["Na", "4g", 0, 0.3426, 0], ["Ce", "4h", 0, 0.1674, 0.5], ["O", "4i", 0.2128, 0, 0.7231], ["O", "8j", 0.2444, 0.1813, 0.2825]], "relaxed_in": "r²SCAN", "before_relaxation": {"source": "a calculated one from the Alexandria database", "space_group": "C2/m", "cell": {"a": 6.069, "b": 10.464, "c": 5.925, "beta": 110.49}, "sites": [["Na", "2a", 0, 0, 0], ["Na", "2d", 0, 0.5, 0.5], ["Na", "4g", 0, 0.3418, 0], ["Ce", "4h", 0, 0.1672, 0.5], ["O", "4i", 0.21, 0, 0.7218], ["O", "8j", 0.2435, 0.1825, 0.2849]]}}, "values": {"formation_energy_eV_per_atom": -2.673, "energy_above_hull_meV_per_atom": 0, "cohesive_energy_eV_per_atom": 5.11, "band_gap_eV": 2.63, "gap_is_direct": true, "least_direct_gap_eV": 2.63, "density_g_per_cm3": 4.55, "volume_Å3_per_atom": 14.23, "magnetic_order": "none", "dimensions_of_bonding": 3, "is_polar": false, "nearest_neighbours_Å": {"Ce–O": 2.25, "Na–O": 2.39}, "neighbours": {"Na1": "6 O (2 at 2.39 and 4 at 2.59 Å) [NaO₆ octahedron, angles 84 to 96°]", "Na2": "6 O (4 at 2.48 and 2 at 2.50 Å) [NaO₆ octahedron, angles 81 to 99°]", "Na3": "6 O (2 at 2.45, 2 at 2.51 and 2 at 2.63 Å) [NaO₆ octahedron, angles 82 to 99°]", "Ce": "6 O (2 at 2.25, 2 at 2.26 and 2 at 2.28 Å) [CeO₆ octahedron, angles 80 to 95°]", "O1": "2 Ce at 2.28 Å and 4 Na (1 at 2.39, 1 at 2.50 and 2 at 2.51 Å)", "O2": "2 Ce at 2.25 and 2.26 Å and 4 Na at 2.45 to 2.63 Å"}, "shortest_distances_of_other_pairs_Å": {"Na–Na": 3.27, "Na–Ce": 3.38, "Ce–Ce": 3.46}, "lowest_mixture_of_other_formulas": [{"formula": "Na4CeO4", "space_group": "C2/m", "share_of_atoms": 0.75, "formation_energy_eV_per_atom": -2.224, "structure_is_from": "Alexandria"}, {"formula": "CeO2", "space_group": "Fm-3m", "share_of_atoms": 0.25, "formation_energy_eV_per_atom": -3.718, "structure_is_from": "the Materials Project"}], "energy_above_that_mixture_meV_per_atom": -75}, "notes_on_the_results": {"notes": ["Through their 6 O, Na1 and Na3 each share edges with 8 Na and 4 Ce, and corners with 2 Na (Na–O–Na 169 to 170°) and 4 Ce. Through its 6 O, Na2 shares edges with 6 Na and 6 Ce, and corners with 6 Na (Na–O–Na 169 to 170°). Through its 6 O, Ce shares edges with 9 Na and 3 Ce, and corners with 6 Na.", "Another structure of this formula, one from the Materials Project in space group C2/c, is level with the crystal, and has nearly the same volume.", "The relaxed crystal is itself among the listed phases, one built by analogy with a form of Rb₂CeO₃.", "No moments survive from a start with parallel spins.", "The band gap is direct, at the zone-boundary point k = (0, 0, 0.5). Here k is in the reciprocal axes of the conventional cell."]}, "run_times": {"relaxation_and_ground_state": ["The learned potential PET-MAD, first guess at the structure, which DFT may not use (12 atoms): 12 s on 4 vCPUs (Intel Xeon).", "r²SCAN single point, 2 runs (12 atoms): 12 s (240 k-points) and 15 s (4×4×4 k-mesh, spin-polarised) on 4 vCPUs.", "r²SCAN relaxation (12 atoms, 4×4×4 k-mesh, 6 steps): 11 s on 4 vCPUs (AMD EPYC).", "r²SCAN single point with band energies (12 atoms, 4×4×4 k-mesh, bands at 95 k-points): 6 s on 16 vCPUs (AMD EPYC).", "r²SCAN single point with band energies (12 atoms, 4×4×4 k-mesh, bands at 5 k-points): 9 s on 4 vCPUs (Intel Xeon).", "Together these used 5.5 vCPU-minutes."]}}